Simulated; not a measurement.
{"material": "amorphous Mg₀.₆Al₀.₄O₀.₈₇N₀.₂₂ on 4H-SiC", "family": "amorphous insulators on GaN and silicon carbide", "design": {"channel": "4H-SiC", "host": "Mg", "guest": "Al", "share": 0.4, "nitrogen": 0.2}, "what": "band alignment of amorphous Mg₀.₆Al₀.₄O₀.₈₇N₀.₂₂ on 4H-SiC(0001)", "method": "The line-up is the mean of 10 stacks in r²SCAN, and the insulator's edges are the median of 6 vibrating cells in dielectric-dependent PBE0. All were quenched with the learned potential PET-MAD. The channel's edges are HSE06's, with spin–orbit coupling. The code is our DFT code, but for the channel's lattice and spin–orbit shift and the permittivity, which are VASP's. The interfaces are abrupt, with no interlayer. A stack has a gap if r²SCAN gives it over 0.3 eV at its one k-point. The others are averaged in, and the barriers are unsound if they are the majority. The optical permittivity is from r²SCAN in VASP.", "check_against_measurements": {"summary": "Barriers for holes were compared with 18 photoemission values from three groups, mostly of simple oxides on GaN. A change of insulator within one group's values was 0.63 eV off, against 1.03 eV for predicting no change, but among the metal oxides alone it was hardly better than predicting no change. Barriers for electrons failed the same check (1.6 eV off, no better than no change), and oxynitrides, the interface's own dipole and the other properties are unchecked.", "properties": {"barrier for holes": {"bar": "missed, with an error in a change of 0.63 eV, where 0.5 was allowed and predicting no change gives 1.03", "least_change_taken_as_resolved": "0.65 eV"}}, "failed": {"barrier for electrons": "an error in a change of 1.63 eV, against a bar of 0.50 and 1.60 for predicting no change"}}, "known_limit": "Against 12 measured cases on GaN and SiC, ten of this method's conduction edges were within about 0.8 eV, as often high as low. MgO's was about 3 eV too low, and that of an oxide of Al and Ti 1.5 eV too high. So a change in the barrier for electrons between insulators was no better than predicting none.", "caveats": ["By our own rule, a cell is partly crystallised if its cations' strongest Bragg peak is over half a perfect crystal's. Glassy ones have 0.15 to 0.4 of it, and some lie between.", "The hybrid's gaps of these glasses can miss those of real films by about 2 eV either way. Silica's is 9.9 eV against a measured 8.9 (Afanas'ev and Stesmans, 2000), and MgO's barriers on GaN are 2.3 eV for holes and 0.1 for electrons, against a measured 1.2 and 2.8 (Supardan and colleagues, 2019)."], "why_null": "On GaN, this method put the conduction edge about 3 eV too low for MgO, and 1.5 eV too high for an oxide of Al and Ti, so it gives no barrier for electrons for insulators like those.", "percent_of_stacks_with_a_gap": 100.0, "channel_gap_ev": 3.137, "values": {"electron_barrier_ev": null, "hole_barrier_ev": 1.516, "insulator_gap_ev": 4.898, "density_g_cm3": 2.856, "optical_permittivity": 3.073}, "standard_errors_of_sampling": {"electron_barrier_ev": null, "hole_barrier_ev": 0.134, "insulator_gap_ev": 0.062, "density_g_cm3": 0.024, "optical_permittivity": 0.016}, "partly_crystallised_but_counted_with_the_rest": {"stacks": "0 of 10", "cells_of_the_glass": "0 of 6"}, "definitions": "The barrier for holes is the channel's valence edge less the insulator's, and that for electrons is the insulator's conduction edge less the channel's. By our own rule, the glass's valence edge passes over one filled level for every 20 anions, which in oxides usually puts it 0.2 to 0.7 eV under the highest, and with nitrogen can put it further. Its conduction edge passes over up to as many empty levels that are spread over fewer than ten atoms.", "run_times": ["r²SCAN and HSE06 on the channel's crystal in our DFT code (8 atoms): 8 s on 16 vCPUs (Intel Xeon).", "melt, quench and vibrations of the glass with PET-MAD, 6 runs (136 atoms): 2,741 to 2,899 s each on 4 vCPUs (AMD EPYC).", "r²SCAN relaxation of the glass in our DFT code, 6 runs (136 atoms): 230 to 442 s each on 16 vCPUs (Intel Xeon).", "levels of the glass in our DFT code, once with HSE06 and twice with dielectric-dependent PBE0, 6 runs (136 atoms): 457 to 921 s each on 16 vCPUs (Intel Xeon).", "melt and quench of the insulator on the channel with PET-MAD, 10 runs (304 atoms): 1,150 to 2,002 s each on 16 vCPUs (AMD EPYC).", "r²SCAN relaxation of the stack in our DFT code, 10 runs (400 atoms): 253 to 696 s each on 16 vCPUs (Intel Xeon)."]}